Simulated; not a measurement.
{"formula": "BaCu4As2", "space_group": "R-3m", "property": "electron–phonon coupling and superconductivity", "method": {"name": "An attempt at harmonic phonons and their coupling to the electrons by linear response in r²SCAN, without spin–orbit coupling", "program": "dft", "known_error": "In our tests, several metals that have been made had an imaginary phonon in PBEsol, and of the 48 that didn't, three had one in r²SCAN."}, "notes": ["The remaining notes are on the crystal's structure and ground state.", "A real form can lie above another if it is made at high pressure or temperature. DFT can also misrank two forms, as r²SCAN puts rutile above anatase, and hcp Co above bcc."], "caution": "The crystal's structure or ground state is in some doubt; see the notes after the results.", "values": {"electron_phonon_coupling_lambda": null, "superconducting_temperature_K": null}, "structure": {"cell": {"a": 4.189, "c": 24.705}, "sites": [["Ba", "3a", 0, 0, 0], ["Cu", "6c", 0, 0, 0.1445], ["Cu", "6c", 0, 0, 0.4442], ["As", "6c", 0, 0, 0.2428]], "relaxed_in": "r²SCAN", "starting_structure": "a measured one from the Crystallography Open Database"}, "ground_state": {"method": "r²SCAN", "program": "dft", "energy_above_hull_meV_per_atom": 47, "magnetic_order": "none"}, "notes_on_the_results": {"notes": ["No value is given. In r²SCAN it has an imaginary harmonic phonon, of 5.3i meV at q = (0, 0.5, 1) in the reciprocal axes of the cell that is given. The crystal may distort, or be held by its atoms' own motion, or the functional may be wrong. In that phonon, Cu has 86% of the atoms' mean square displacement and As 14%. That displacement is 100% in the plane of a and b. Of the mean square motion between Cu and its nearest neighbours (Cu and As), 2% is along the bonds and the rest across them.", "The remaining notes are on the crystal's structure and ground state.", "Another structure of this formula, one from Alexandria in space group Cmmm, lies 29 meV per atom below the crystal."]}, "run_times": {"this_property": ["r²SCAN single point, 2 runs (7 atoms): 8 s (100 k-points) and 28 s (722 k-points) on 4 vCPUs.", "r²SCAN relaxation (7 atoms, 392 k-points, 3 steps): 15 s on 4 vCPUs (Intel Xeon 6975P-C).", "r²SCAN DFPT electron–phonon coupling with its ground state, Boltzmann resistivity and Eliashberg equations, stopped early after an imaginary phonon (7 atoms, 432 k-points, 16-point q-mesh): 2.9 min on 60 vCPUs (Intel Xeon).", "Together these used 2.9 vCPU-hours."]}}